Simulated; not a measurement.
{"step": "NH3* + O* → NH2* + OH*", "face": "NiSi₂(111)", "about": "Part of a network of reactions for the thermal atomic layer deposition of NiSi2 on itself. The slab was cut from the crystal at rev-vdW-DF2's lattice (a = 5.437 Å), and is 10.9 Å thick, with its lowest 50% of atoms held and Si outermost. In rev-vdW-DF2 it had the lowest surface energy of 18 endings of 9 low-index faces that aren't polar, each in its smallest cell, at chemical potentials midway between those of the film's equilibria with its two neighbouring solids. In rev-vdW-DF2's tests of this slab with Cl, CO and an adatom, a finer k-mesh than the energies' moved an energy of adsorption by up to 0.02 eV (2.5%), a wider cell (where the site was the same) by 0.009 eV (1.1%), and more held layers by 0.01 eV (1.2%), where the percentages are of those energies' mean size.", "method": "Plane-wave PAW DFT in our DFT code. rev-vdW-DF2 made the structures and vibrations, from starts that learned potentials proposed, and r²SCAN+rVV10, optB88-vdW and RPBE are single points on those structures. optB88-vdW is close kin to rev-vdW-DF2, so their agreement shows little, and RPBE has no dispersion, so it binds large fragments too weakly. A star marks what is adsorbed. Each fragment is alone in its cell on a clean face, where a film that grows is crowded and rough. Energies are electronic, with no zero-point energy unless they say so. The slab is Ni36Si72, with its lowest 54 atoms held, in a cell of 1.15 nm² by 27.5 Å, with a dipole correction. Its k-mesh is 2×2 shifted for structures and 3×3 shifted for energies, which are extrapolated from a Gaussian smearing of 0.2 eV. Each energy had a search for lower electronic states. rev-vdW-DF2's also tested for a magnet, and the other methods have spin only where it found one. Wavenumbers are with the slab held still, so by the reduced mass the stretch of a bond to one of its atoms is too low, by up to about half where that atom is much the lighter. Reactants and products are each at their lowest found, and apart, from runs that aren't among those timed here. Atoms count as bonded within 1.22 times the sum of their covalent radii plus 0.1 Å, and hollows of different stacking aren't told apart.", "search": "The learned potential PET-MAD began 18 scans and 40 guesses with the bonds half made, and refined the lowest, which it also tried at 24 other places. DFT tried 1 of the lowest paths, and a lower one may exist. Moves between sites and conformers are taken to be faster than the step. One calculator jumped between all these structures, which is the likely cause of any warning on its trajectory's energy.", "known_errors": ["Against 15 barriers of small molecules on Ru, Rh, Ir and NiAl, derived from measurements (three are those of functionals that match molecular beams, one of them RPBE), the mean absolute error was 0.41 eV (46% of the mean size) in rev-vdW-DF2, 0.50 (55%) in r²SCAN+rVV10, 0.35 (39%) in optB88-vdW and 0.16 (18%) in RPBE. On average rev-vdW-DF2 put the 7 from the gas 0.56 eV (77%) too low, the 5 splittings on the surface 0.29 eV (31%) too low and the 3 recombinations 0.28 eV (22%) too high. In rev-vdW-DF2, 29 differences between them of over 0.2 eV (0.87 on average) were 58% off, and 86% had the right sign. So rev-vdW-DF2 missed our pass mark (0.2 eV and 25%, with differences under 50% off and 85% right in sign). RPBE met it. Trends between faces are barely tested. No measured case had a halogen, a precursor or a large ligand, or was on Mo or a silicide.", "A random 162 steps were searched again on PET-MAD alone, about three times as hard and from another seed. In rev-vdW-DF2 its top was over 0.1 eV lower (about 14% of a typical barrier) in 24, and that much higher in 11. Only 10 of the lower ones were converged saddles that lead to the products, and those were at most 0.5 eV lower.", "As a test of the program alone, VASP made r²SCAN+rVV10 single points on the same structures for 1099 steps of smaller fragments without spin. Its barriers differed from our DFT code's by a mean 0.004 eV (0.6% of their mean size), and by at most 0.03."], "outcome": "On the lowest proposed path DFT found no saddle, and its start relaxed straight to the products. The top is no stationary point: DFT relaxed it with its reacting coordinates held where PET-MAD's path was highest, and with springs on any other bond within the adsorbate that was about to part.", "top_above_the_reactants_eV": {"rev-vdW-DF2": -0.71, "r²SCAN+rVV10": -0.73, "optB88-vdW": -0.69, "RPBE": -0.59, "range": "0.14 eV, 21% of their mean size (0.04 eV without RPBE)"}, "reaction_energy_eV": {"rev-vdW-DF2": -1.05, "r²SCAN+rVV10": -1.22, "optB88-vdW": -1.05, "RPBE": -1.02, "range": "0.20 eV, 18% of their mean size (0.17 eV without RPBE)", "signs": "agree"}, "rates": {"about": "By transition-state theory, at kT/h over the highest in free energy of the top and the two sides, with no tunnelling, diffusion or count of equivalent paths. Where two fragments meet, a constant is per site, and is to be multiplied by both coverages. The adsorbate's atoms vibrate harmonically on a rigid slab, with imaginary modes and those under 50 cm⁻¹ raised to that, which understates the entropy of what is loosely bound.", "°C": [200, 300, 400], "forward": "In every method its free energy only falls, so it's at the theory's ceiling of kT/h, about 1e13 per s.", "backward": {"rev-vdW-DF2_zero_point_change_to_the_top_eV": 0.02, "rev-vdW-DF2_prefactor_over_the_top_at_300_°C_per_s": "1.2e+11", "log10_rate_constant_per_s": {"rev-vdW-DF2": [0.9, 3.0, 4.5], "r²SCAN+rVV10": [-0.9, 1.5, 3.3], "optB88-vdW": [0.9, 3.1, 4.6], "RPBE": [1.2, 3.3, 4.8], "range": [2.1, 1.8, 1.5], "range_without_RPBE": [1.8, 1.6, 1.3]}}}, "in_rev-vdW-DF2": {"apart": {"NH3*": "N to 1 Si", "O*": "O to 1 Si", "NH2*": "N to 1 Si", "OH*": "O to 1 Si"}, "along_the_path": {"top": {"eV_against_the_top_on_the_structures_mesh": 0.0, "parting_N1–H3_Å": 1.15, "forming_H3–O5_Å": 1.43, "bonded": "N to 1 Si; O to 1 Si"}, "after": {"eV_against_the_top_on_the_structures_mesh": -0.41, "parting_N1–H3_Å": 2.28, "forming_H3–O5_Å": 0.99, "bonded": "N to 1 Si; O to 1 Si"}}, "at_the_top": {"bonds_to_the_slab_Å": {"N1–Si(s)": [1.9], "O5–Si(s)": [1.59]}, "own_bonds_Å": {"N1–H2": 1.03, "N1–H3": 1.15, "N1–H4": 1.03}, "bader_charge_e": -1.45, "bader_charges_e": {"N1": -1.33, "H2": 0.39, "H3": 0.54, "H4": 0.39, "O5": -1.43}, "work_function_eV": {"clean": 4.74, "with_it": 4.5}, "largest_move_of_a_slab_atom_Å": 0.17, "wavenumbers_cm-1": "114 137 177 187 400 460 737 790 867 1347 1419 1544 1592 3323 3405", "structure_Å": "N1 0.00 0.00 1.81; H2 0.88 -0.24 2.28; H3 -0.63 -0.96 1.80; H4 -0.47 0.73 2.37; O5 -1.33 -2.20 1.66; Si(s) 0.30 0.52 0.01; Si(s) -1.55 -2.68 0.15"}}, "notes": ["In rev-vdW-DF2, r²SCAN+rVV10, optB88-vdW, RPBE the top lies below the reactants or the products, so the barrier is only the rise to the higher of those."], "run_times": ["a search for a fragment's poses with the learned potential PET-MAD (112 atoms): 342 s on 16 vCPUs (AMD EPYC).", "a search for a step's saddles with the learned potential PET-MAD (113 atoms): 2,921 s on 16 vCPUs (Intel Xeon).", "rev-vdW-DF2 search for a saddle and its ends in our DFT code, with the learned potential PET-MAD choosing the steps (113 atoms): 161 s on 16 vCPUs (AMD EPYC).", "rev-vdW-DF2 relaxation of a slab in our DFT code (108 atoms): 33 s on 16 vCPUs (AMD EPYC).", "rev-vdW-DF2 single point on a slab in our DFT code, with a search for lower electronic states, 3 runs (108 to 113 atoms): 26 to 305 s each on 16 vCPUs (AMD EPYC).", "r²SCAN+rVV10 single point on a slab in our DFT code, with a search for lower electronic states, 2 runs (108 to 113 atoms): 128 to 267 s each on 16 vCPUs (AMD EPYC).", "optB88-vdW single point on a slab in our DFT code, with a search for lower electronic states, 2 runs (108 to 113 atoms): 47 to 149 s each on 16 vCPUs (AMD EPYC, Intel Xeon).", "RPBE single point on a slab in our DFT code, with a search for lower electronic states, 2 runs (108 to 113 atoms): 32 to 45 s each on 16 vCPUs (AMD EPYC).", "rev-vdW-DF2 force constants of an adsorbate by finite differences in our DFT code (113 atoms): 403 s on 16 vCPUs (AMD EPYC)."]}